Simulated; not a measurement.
{"conductor": "Co (fcc)", "space_group": "Fm-3m (225)", "shape": "a free-standing wire along [111]", "atoms_in_the_bare_cut's_repeat": "Co14", "nominal_diameter_nm_at_PBEsol's_lattice": 0.56, "series": ["The wires of Co (fcc) along [111]"], "about": "The ballistic conductance counts the channels that are open along the current, with the atoms at rest. It's the most that this perfect periodic structure could pass, with ideal contacts, and isn't a resistivity: a real line conducts far less once it's longer than a mean free path, and roughness can scatter its surface's states most.", "method": "Plane-wave PAW DFT in VASP, in PBEsol, r²SCAN and RPBE, at 450 eV, with the datasets Co, about 11 Å of vacuum and no dipole correction. The structure is PBEsol's, and in r²SCAN and RPBE it's scaled evenly to that method's own bulk volume, without being relaxed again. The self-consistent run, which gives the work function, has a Gaussian smearing of 0.06 eV, and k-points that span 60 Å or more. In its fixed potential we took the bands and their slopes at 33 k-points in PBEsol, on a mesh that is 3 times as fine near the Fermi level. Our own script then continued each level linearly across its cell of that mesh, found the chemical potential at 300 K, and averaged the number of open channels over the electrons' energies. The bulk's values are calculated likewise, along the same direction. The nominal diameter and cross-section are those of a cylinder that holds the conductor's atoms at the bulk's mean volume for an atom. The excess energy is at 0 K, over as much of the bulk crystal as its atoms make. 1 fΩ m² is 10⁻¹⁵ Ω m², and one quantum is 77.5 µS.", "structure_found_by": "Of the round cuts of about this diameter through the crystal, we took the one that breaks the fewest bonds for its girth, by a count of bonds and not by DFT. It keeps PBEsol's bulk lattice along its axis, in the shortest repeat. PBEsol relaxed all its atoms, both as cut and from a shaken start with no symmetry. The shaken one ended no lower, to within 6 meV, so PBEsol then relaxed the other. Longer repeats and other packings weren't searched, so it needn't be the lowest form, and a real wire might reconstruct or break up. PBEsol's relaxation has 0.1 eV of smearing, and k-points that span 80 Å or more. With those it also tried a start with parallel moments and one with mixed signs. As in the bulk, it was relaxed with moments, and the lowest state was kept. The other methods start from its moments. Each method's final run also started from larger moments, whose state is taken, with no further relaxation, if it's over 3 meV lower. PBEsol was also searched again with its final run's settings, from parallel and mixed moments, and the lowest settled state is taken if it's over 3 meV lower, in that method alone and with no further relaxation. Another magnetic order may be lower still.", "tests": "Our sums gave free electrons' exact conductance within 1% in one, two and three dimensions, but they can miscount at a node or a small gap, usually upwards, unless the mesh there is very fine. Several metals' bulk conductances are within about 1% of those that a second code, our DFT code, gave by another method, and CoSi's and CuAl2's within 3%. A finer mesh moved most tested bulks' by at most about 1%. In six wires, of Cu, Ru, Mo, NiAl, CoSi and NbAs, a cutoff of 600 eV, 5 Å more vacuum or denser k-points in the self-consistent run moved r²SCAN's conductance by at most 1.3%, its excess energy by 0.2% and its work function by 0.09 eV (2%). Two other settings matter more. ", "lab_check": "The conductance hasn't been checked against measurements. The work functions missed our check, on 24 clean faces of ten elements, in films of 1.5 nm or more, against Derry, Kern and Worth's recommended values (as arXiv:1902.07811 quotes them). On average r²SCAN's were 0.28 eV (5.9%) off, PBEsol's 0.20 eV (4.2%) and RPBE's 0.41 eV (8.7%), mostly too low, where our mark was 5%. Their changes between faces were 38 to 43% off, against a mark of 35%, though about 89% had the right sign.", "doubts": ["Some of these results are doubtful; see the notes after them."], "results": {"PBEsol": {"ballistic_conductance_along": {"[111]": {"in_quanta_of_2e2_over_h": 1.93, "per_area_of_the_cross_section_per_fOhm_m2": 0.616, "the_bulk's_per_fOhm_m2": 1.64, "over_the_bulk's": 0.377, "quanta_with_the_chemical_potential_shifted_by_eV": {"-0.2": 2.22, "-0.1": 1.03, "+0.1": 3.32, "+0.2": 3.88}, "percent_in_the_up_spin": 40, "conductivity_over_the_bulk's_if_all_states_had_one_lifetime": 0.282}}, "density_of_states_at_the_chemical_potential_per_eV_and_atom_of_the_conductor": 1.35, "the_bulk's_density_of_states": 1.17, "work_function_eV": 4.1, "excess_energy_eV_per_atom": 1.467, "excess_energy_per_nominal_surface_J_m2": 3.14, "moments_in_the_atoms'_spheres_muB": {"least": 1.62, "most": 1.88, "sum": 24.7}}, "r²SCAN": {"lengths_scaled_by": 1.0144, "ballistic_conductance_along": {"[111]": {"in_quanta_of_2e2_over_h": 2.21, "per_area_of_the_cross_section_per_fOhm_m2": 0.687, "the_bulk's_per_fOhm_m2": 1.23, "over_the_bulk's": 0.559, "quanta_with_the_chemical_potential_shifted_by_eV": {"-0.2": 2.45, "-0.1": 2.67, "+0.1": 2.42, "+0.2": 3.22}, "percent_in_the_up_spin": 67, "conductivity_over_the_bulk's_if_all_states_had_one_lifetime": 0.502}}, "density_of_states_at_the_chemical_potential_per_eV_and_atom_of_the_conductor": 0.808, "the_bulk's_density_of_states": 0.623, "work_function_eV": 4.15, "excess_energy_eV_per_atom": 1.39, "excess_energy_per_nominal_surface_J_m2": 2.9, "moments_in_the_atoms'_spheres_muB": {"least": 1.87, "most": 2.11, "sum": 27.8}}, "RPBE": {"lengths_scaled_by": 1.0254, "ballistic_conductance_along": {"[111]": {"in_quanta_of_2e2_over_h": 2.22, "per_area_of_the_cross_section_per_fOhm_m2": 0.676, "the_bulk's_per_fOhm_m2": 1.56, "over_the_bulk's": 0.434, "quanta_with_the_chemical_potential_shifted_by_eV": {"-0.2": 1.79, "-0.1": 1.31, "+0.1": 3.51, "+0.2": 3.6}, "percent_in_the_up_spin": 53, "conductivity_over_the_bulk's_if_all_states_had_one_lifetime": 0.383}}, "density_of_states_at_the_chemical_potential_per_eV_and_atom_of_the_conductor": 1.41, "the_bulk's_density_of_states": 1.24, "work_function_eV": 3.85, "excess_energy_eV_per_atom": 1.153, "excess_energy_per_nominal_surface_J_m2": 2.35, "moments_in_the_atoms'_spheres_muB": {"least": 1.7, "most": 1.92, "sum": 25.42}}}, "agreement_on_the_conductance_per_area": {"[111]": {"range_across_methods_as_percent_of_their_mean": 11, "it_is": "below the bulk's in every method"}}, "inside_the_wire": {"about": "In PBEsol. The shares of the conductance along [111] weigh each state by its projections on the atoms' spheres, which favour d orbitals.", "a_bond_joins_atoms_of_the_ideal_cut_within_A": 2.94, "percent_of_the_bulk's_bonds_lost": 43, "mean_change_in_a_bond's_length_percent": -3.6, "widest_distance_across_between_nuclei_A": 4.8, "percent_of_atoms_that_lost_a_bond": 100, "percent_of_the_conductance_on_those": 100}, "structure_in_PBEsol": {"repeat_A": [[5.9969, 0.0, 0.0]], "currents'_directions": {"[111]": [1.0, 0.0, 0.0]}, "atoms_A": [["Co", 3.998, 3.655, 7.612], ["Co", 1.999, 4.395, 6.331], ["Co", 0.0, 2.98, 6.368], ["Co", 0.0, 5.07, 7.575], ["Co", 1.982, 2.361, 7.515], ["Co", 4.015, 3.664, 5.258], ["Co", 4.015, 5.689, 6.427], ["Co", 1.982, 4.386, 8.685], ["Co", -0.045, 5.003, 5.277], ["Co", 0.045, 3.047, 8.666], ["Co", 2.058, 2.332, 5.259], ["Co", 3.939, 1.695, 6.361], ["Co", 2.058, 6.355, 7.582], ["Co", 3.939, 5.718, 8.684]], "their_moments_muB": [1.65, 1.65, 1.63, 1.63, 1.73, 1.73, 1.73, 1.73, 1.88, 1.88, 1.87, 1.87, 1.87, 1.87]}, "notes_on_the_results": {"doubts": ["A start with moments didn't settle or gave no result, so a lower magnetic state may be missed.", "In PBEsol and RPBE the conductance changes by over half within 0.1 eV of the chemical potential, so a small error in the levels would move it much."]}, "run_times": ["PBEsol relaxation of a bulk crystal, in VASP, 2 runs (1 atoms): 10 to 25 s each on 16 vCPUs (AMD EPYC).", "PBEsol bands of a bulk crystal, in VASP (1 atoms): 62 s on 16 vCPUs (AMD EPYC).", "r²SCAN relaxation of a bulk crystal, in VASP, 2 runs (1 atoms): 33 to 88 s each on 16 vCPUs (AMD EPYC, Intel Xeon).", "r²SCAN bands of a bulk crystal, in VASP (1 atoms): 615 s on 16 vCPUs (Intel Xeon).", "RPBE relaxation of a bulk crystal, in VASP, 2 runs (1 atoms): 8 to 26 s each on 16 vCPUs (AMD EPYC, Intel Xeon).", "RPBE bands of a bulk crystal, in VASP (1 atoms): 93 s on 16 vCPUs (AMD EPYC).", "PBEsol relaxation of a wire, in VASP, 3 runs (14 atoms): 169 to 370 s each on 32 vCPUs (AMD EPYC).", "PBEsol single point of a wire, in VASP, 6 runs (14 atoms): 123 to 992 s each on 32 vCPUs (AMD EPYC, Intel Xeon).", "PBEsol bands of a wire, in VASP (14 atoms): 542 s on 32 vCPUs (Intel Xeon).", "PBEsol single point of a bulk crystal, in VASP (1 atoms): 69 s on 16 vCPUs (AMD EPYC).", "r²SCAN bands of a wire, in VASP (14 atoms): 2,102 s on 32 vCPUs (AMD EPYC).", "r²SCAN single point of a wire, in VASP (14 atoms): 1,375 s on 32 vCPUs (AMD EPYC).", "r²SCAN single point of a bulk crystal, in VASP (1 atoms): 158 s on 16 vCPUs (AMD EPYC).", "RPBE bands of a wire, in VASP (14 atoms): 921 s on 32 vCPUs (AMD EPYC).", "RPBE single point of a wire, in VASP (14 atoms): 448 s on 32 vCPUs (AMD EPYC).", "RPBE single point of a bulk crystal, in VASP (1 atoms): 63 s on 16 vCPUs (AMD EPYC)."]}